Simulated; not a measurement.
{"formula": "Co2PaReO8", "space_group": "Cmmm", "property": "magnetic ordering temperature, exchange couplings and magnons", "method": {"name": "r²SCAN+U (U = 2.3 eV on Co) fit to collinear orders' energies, with a classical Monte Carlo", "program": "The DFT code and UppASD 6.0.2", "known_error": "On oxides and fluorides with a U it was mostly too low, and came within a quarter of the measured ordering temperature for 7 of 9 in our first test but only 1 of 11 in a second, where it gave 0.1 to 2 times the measured one, and it was far too high for a ferromagnetic iodide."}, "notes": ["The couplings are from the energies of collinear orders, with the relaxed crystal held. 19 runs were made, in cells of up to 24 atoms. The k-meshes have 32 to 72 points.", "The magnons are from linear spin-wave theory without anisotropy.", "The Curie–Weiss temperature is much rougher than an ordering temperature, and can have the wrong sign where couplings compete.", "A coupling's neighbours are the number of such pairs that an atom of its first site has, on average.", "With the same couplings, quantum spins S would have mean-field and Curie–Weiss temperatures (S + 1)/S times as large as these classical ones.", "With a U the couplings and magnons may still be too strong. Classical spins order too low, which can hide that in the temperature.", "The values leave out spin–orbit coupling.", "The remaining notes are on the crystal's structure and ground state.", "Few compounds of Pa have been made, so a missing competing phase is likelier than usual.", "In our tests on oxides, the gap in r²SCAN with a U missed measured ones by 0.5 eV on average, and was about as often too wide as too narrow.", "With spin–orbit coupling a gap in r²SCAN+U is usually too narrow, so it needn't be nearer the real one than the gap without.", "r²SCAN+U can choose the wrong magnetic order, or give one to a crystal that really has none."], "structure": {"cell": {"a": 6.523, "b": 6.635, "c": 6.563}, "sites": [["Co", "4k", 0, 0, 0.2621], ["Pa", "2b", 0.5, 0, 0], ["Re", "2c", 0.5, 0, 0.5], ["O", "4g", 0.1936, 0, 0], ["O", "4h", 0.2175, 0, 0.5], ["O", "8n", 0, 0.3072, 0.2871]], "relaxed_in": "r²SCAN+U (U = 2.3 eV on Co)", "starting_structure": "a calculated one from the Alexandria database"}, "values": {"neel_temperature_K": 23, "mean_field_temperature_K": 46, "curie_weiss_temperature_K": -60, "model_keeps_the_order": true, "magnon_bandwidth_meV": 8.2, "fastest_magnon_speed_km_per_s": 7.4, "slowest_magnon_speed_km_per_s": 1.9, "mean_spins_with_what_they_induce_μB": {"Co": 3.0}, "chief_couplings": [{"pair": "Co–Co", "distance_Å": 3.12, "neighbours": 1, "spins": "opposed", "J_meV": -0.36}, {"pair": "Co–Co", "distance_Å": 3.44, "neighbours": 1, "spins": "opposed", "J_meV": -0.72}, {"pair": "Co–Co", "distance_Å": 4.65, "neighbours": 4, "spins": "parallel", "J_meV": -0.14}, {"pair": "Co–Co", "distance_Å": 5.6, "neighbours": 4, "spins": "opposed", "J_meV": -0.7}, {"pair": "Co–Co", "distance_Å": 6.52, "neighbours": 2, "spins": "parallel", "J_meV": -0.62}, {"pair": "Co–Co", "distance_Å": 7.23, "neighbours": 2, "spins": "opposed", "J_meV": -4.94}]}, "ground_state": {"method": "r²SCAN+U", "program": "dft", "energy_above_hull_meV_per_atom": 48, "magnetic_order": "antiferromagnetic"}, "notes_on_the_results": {"notes": ["They are fitted to E = −Σ J e·e over pairs of unit vectors, so a positive J favours parallel spins. There are 9 couplings, out to 7.4 Å, which take in those of longer bonds. Of the couplings, 3 are too small to tell from none, and taken as none. The fit has no separate term for 2 bonds within that reach, the shortest at 6.64 Å, so their couplings are either missing or taken in by others. The fit misses the energies by 0.09 meV per spin, where those energies span 14 meV per spin.", "All of one atom's couplings add up to: Co +12.0 meV. In such a sum each counts as positive where it favours this order. In the model, parallel spins lie 14 meV per spin above this order, with the structure held.", "In the model this order is stable against every small turn, so no spiral, canting or other order lies lower."]}, "run_times": {"this_property": ["r²SCAN+U single point, 19 runs (spin-polarised): from 28 s (12 atoms, 72 k-points) to 1.8 min (24 atoms, 36 k-points) on 4 vCPUs (Intel Xeon), summing to 18 min.", "UppASD, classical Heisenberg Monte Carlo temperature scan with the model's ground state and spin waves (2 spins and 14 couplings per cell, supercells of some thousands of spins): 38 s on 16 vCPUs (AMD EPYC).", "Together these used 81 vCPU-minutes."]}}